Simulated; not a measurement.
{"pair": "Fe–Sr", "atomic_numbers": [26, 38], "series": ["Short-range repulsion between Fe and another atom", "Short-range repulsion between Sr and another atom"], "about": "The energy of two neutral atoms as they're pushed together, over that of the separate atoms in the same method. It sets how an ion scatters and slows in plasma etching, sputtering and implantation. Each value is that of the lowest electronic state found with the nuclei at rest. A real collision can be too fast to stay in that state, and can eject electrons, and in a solid the neighbours change the last few eV.", "method": "All-electron calculations in PySCF, spin-unrestricted, with scalar relativity (spin-free X2C), Gaussian nuclei, density fitting and no spin–orbit coupling. The basis is Dyall's uncontracted all-electron triple-zeta one, to which we added even-tempered diffuse functions, and d and f functions in its gaps. It has no counterpoise correction. Of the functionals, r²SCAN is the main one, and only ωB97M-V has a term for dispersion.", "search": "At each distance r²SCAN searched the spins and the numbers of filled σ, π, δ and φ orbitals, in the like double-zeta basis, with real orbitals and the symmetry C2v. It moved one electron at a time, tried the neighbouring distances' configurations and orbitals, and tried opposite spins on the two atoms. The other methods ranked up to twelve of its configurations within 2 eV of its lowest, in that basis. Its own lowest few and each of theirs were then run in the triple-zeta basis, where each method gives its lowest. They all start from r²SCAN's orbitals, so they can miss a state that it puts higher or lacks, as where Hartree–Fock would part the two spins further, or slide into another of the same symmetry. No solution's stability was tested, so one may be a saddle point, and too high. For each free atom, up to eight within 2 eV were run in every method. A d-block atom was also run from every high-spin filling of its s and d orbitals, and of their hybrids. Under about 100 eV, Hartree–Fock then made a like search of its own for the pair, and gives the lower of its two results. MP2 and CCSD(T) weren't run on that search's states.", "correlated_methods": "CCSD(T) is unrestricted MP2 in the triple-zeta basis, plus the difference between CCSD(T) and MP2 in the double-zeta one, without its highest empty orbitals. For the pair it's the lowest over the configurations that are lowest in r²SCAN, ωB97M-V or MP2. A run with an amplitude over 0.6 has broken down, and isn't counted, for the pair or for an atom. CCSD(T) also needs the same Hartree–Fock determinant in both bases. So under 100 eV it isn't given where a jump in the difference between their MP2 correlation energies suggests otherwise, as at about 0.2% of points. MP2 and CCSD(T) correlate the outer 36 of the 64 electrons, and are given only at distances where a gap still lies between those and the rest. In MP2 tests of four heavy pairs that freeze shallow shells, that raised the repulsion by up to 4% at 20 to 110 eV, and by up to 16% at a few eV.", "formulas": "ZBL, Kr–C and Molière aren't calculations of this pair. They're the general screened Coulomb formulas that simulators of sputtering and implantation use, with the last two on Firsov's screening length, as in SDTrimSP's manual (Mutzke et al., report IPP 2019-02).", "numerical_checks": "A sample of 89 pairs was searched again, about twice as widely. Atoms with open d shells are the hardest to search, and there is one such atom in 39 of those pairs, and two in 14. Of the sample's 1845 distances, the second search was over 0.05 eV lower at 5 (at worst by 0.08 eV, for Mg–La at 2.2 Å, or 4% of its energy of 2.11 eV), and the first at 4 (at worst by 0.12 eV, for Br–Zr at 2 Å, or 7.1% of its energy of -1.67 eV). At 24 test geometries of 12 pairs, a much finer grid, exact integrals on the same density, and dropping fewer nearly dependent functions each moved r²SCAN's repulsion by at most 0.004 eV, and at most 0.7%.", "lab_check": "This sort of pair hasn't been checked against measurements, which we have only for pairs of noble gases. Pairs of noble gases missed our check against 26 curves of 14 pairs, which were fitted to the scattering of fast beams between 1954 and 1974, and mostly come from one review (Leonas, Sov. Phys. Usp. 15, 266 (1973)). At the middles of those curves, from 0.4 to 78 eV, r²SCAN's closest approach is off by a mean 5.4% (the mark was 5%, the signed mean is +3.7% and the worst 13%), CCSD(T)'s by 5.4% and the ZBL formula's by 9.7%. In its changes between pairs, of a mean 0.61 Å, r²SCAN is off by 21% (the mark was a third), with the right sign in 219 of the 222 over 0.1 Å.", "doubts": ["Some of these results are doubtful; see the notes after them."], "free_atoms_in_r²SCAN": {"Fe": {"spin": 4, "highest_filled_level_eV": -4.53}, "Sr": {"spin": 0, "highest_filled_level_eV": -3.58}}, "energies_eV": [{"distance_Å": 0.25, "r²SCAN": 10125.6, "LDA": 10103.4, "PBE0": 10120.3, "ωB97M-V": 10126.2, "Hartree–Fock": 10134.5, "ZBL": 10298.0, "Kr–C": 10157.7, "Molière": 10164.0}, {"distance_Å": 0.3, "r²SCAN": 6715.2, "LDA": 6696.7, "PBE0": 6711.9, "ωB97M-V": 6716.7, "Hartree–Fock": 6727.1, "ZBL": 6674.8, "Kr–C": 6631.1, "Molière": 6870.8}, {"distance_Å": 0.35, "r²SCAN": 4452.2, "LDA": 4437.8, "PBE0": 4449.4, "ωB97M-V": 4453.3, "Hartree–Fock": 4459.1, "MP2": 4455.3, "CCSD(T)": 4455.7, "ZBL": 4516.0, "Kr–C": 4507.9, "Molière": 4860.8}, {"distance_Å": 0.4, "r²SCAN": 3068.9, "LDA": 3058.3, "PBE0": 3067.4, "ωB97M-V": 3070.9, "Hartree–Fock": 3074.5, "MP2": 3071.3, "CCSD(T)": 3072.1, "ZBL": 3159.6, "Kr–C": 3160.9, "Molière": 3550.6}, {"distance_Å": 0.45, "r²SCAN": 2202.0, "LDA": 2192.5, "PBE0": 2201.3, "ωB97M-V": 2204.1, "Hartree–Fock": 2209.9, "MP2": 2203.7, "CCSD(T)": 2205.4, "ZBL": 2271.0, "Kr–C": 2272.1, "Molière": 2654.2}, {"distance_Å": 0.5, "r²SCAN": 1614.2, "LDA": 1605.1, "PBE0": 1613.9, "ωB97M-V": 1616.0, "Hartree–Fock": 1624.1, "MP2": 1614.2, "CCSD(T)": 1616.7, "ZBL": 1668.7, "Kr–C": 1667.2, "Molière": 2018.2}, {"distance_Å": 0.6, "r²SCAN": 906.0, "LDA": 899.0, "PBE0": 905.5, "ωB97M-V": 907.3, "Hartree–Fock": 912.6, "MP2": 906.7, "CCSD(T)": 908.0, "ZBL": 948.8, "Kr–C": 943.4, "Molière": 1209.7}, {"distance_Å": 0.7, "r²SCAN": 528.3, "LDA": 522.9, "PBE0": 528.7, "ωB97M-V": 530.3, "Hartree–Fock": 536.0, "MP2": 529.2, "CCSD(T)": 530.8, "ZBL": 568.5, "Kr–C": 562.2, "Molière": 749.4}, {"distance_Å": 0.8, "r²SCAN": 300.2, "LDA": 295.6, "PBE0": 300.7, "ωB97M-V": 302.0, "Hartree–Fock": 309.3, "MP2": 298.4, "CCSD(T)": 301.8, "ZBL": 354.0, "Kr–C": 348.4, "Molière": 474.8}, {"distance_Å": 0.9, "r²SCAN": 173.9, "LDA": 170.0, "PBE0": 174.5, "ωB97M-V": 175.6, "Hartree–Fock": 182.9, "MP2": 171.9, "CCSD(T)": 175.6, "ZBL": 227.2, "Kr–C": 222.3, "Molière": 305.8}, {"distance_Å": 1.0, "r²SCAN": 103.9, "LDA": 100.4, "PBE0": 104.7, "ωB97M-V": 105.6, "Hartree–Fock": 113.4, "MP2": 101.5, "CCSD(T)": 105.6, "ZBL": 149.5, "Kr–C": 145.1, "Molière": 199.5}, {"distance_Å": 1.1, "r²SCAN": 63.48, "LDA": 60.24, "PBE0": 64.34, "ωB97M-V": 65.17, "Hartree–Fock": 73.52, "MP2": 60.42, "CCSD(T)": 65.24, "ZBL": 100.4, "Kr–C": 96.32, "Molière": 131.4}, {"distance_Å": 1.2, "r²SCAN": 39.12, "LDA": 36.02, "PBE0": 40.08, "ωB97M-V": 40.84, "Hartree–Fock": 49.47, "MP2": 35.23, "CCSD(T)": 40.89, "ZBL": 68.7, "Kr–C": 64.8, "Molière": 87.33}, {"distance_Å": 1.3, "r²SCAN": 24.06, "LDA": 21.07, "PBE0": 25.09, "ωB97M-V": 25.81, "Hartree–Fock": 33.83, "MP2": 19.35, "CCSD(T)": 25.8, "ZBL": 47.8, "Kr–C": 44.06, "Molière": 58.43}, {"distance_Å": 1.4, "r²SCAN": 14.73, "LDA": 11.85, "PBE0": 15.84, "ωB97M-V": 16.51, "Hartree–Fock": 23.99, "MP2": 9.678, "CCSD(T)": 16.46, "ZBL": 33.77, "Kr–C": 30.2, "Molière": 39.33}, {"distance_Å": 1.5, "r²SCAN": 8.908, "LDA": 6.314, "PBE0": 9.966, "ωB97M-V": 10.71, "Hartree–Fock": 17.71, "MP2": 7.616, "CCSD(T)": 10.78, "ZBL": 24.2, "Kr–C": 20.85, "Molière": 26.61}, {"distance_Å": 1.6, "r²SCAN": 5.132, "LDA": 3.146, "PBE0": 6.253, "ωB97M-V": 6.969, "Hartree–Fock": 13.29, "MP2": 3.983, "CCSD(T)": 7.032, "ZBL": 17.57, "Kr–C": 14.47, "Molière": 18.08}, {"distance_Å": 1.8, "r²SCAN": 1.656, "LDA": -0.068, "PBE0": 2.792, "ωB97M-V": 3.458, "Hartree–Fock": 7.938, "MP2": 1.482, "CCSD(T)": 3.496, "ZBL": 9.582, "Kr–C": 7.065, "Molière": 8.446}, {"distance_Å": 2.0, "r²SCAN": 0.49, "LDA": -0.868, "PBE0": 1.548, "ωB97M-V": 2.163, "Hartree–Fock": 5.338, "MP2": 0.759, "CCSD(T)": 2.239, "ZBL": 5.435, "Kr–C": 3.498, "Molière": 3.994}, {"distance_Å": 2.2, "r²SCAN": 0.042, "LDA": -1.294, "PBE0": 0.745, "ωB97M-V": 1.183, "Hartree–Fock": 3.559, "MP2": 0.43, "CCSD(T)": 1.327, "ZBL": 3.182, "Kr–C": 1.751, "Molière": 1.908}, {"distance_Å": 2.4, "r²SCAN": -0.572, "LDA": -1.048, "PBE0": 0.061, "ωB97M-V": 0.512, "Hartree–Fock": 2.353, "MP2": 0.209, "CCSD(T)": 0.742, "ZBL": 1.91, "Kr–C": 0.884, "Molière": 0.919}], "closest_approach": {"about": "The turning point of a head-on collision with that energy in the centre-of-mass frame, by interpolating each method's energies.", "values": [{"energy_eV": 1, "distance_Å": {"r²SCAN": 1.888, "LDA": 1.703, "PBE0": 2.136, "ωB97M-V": 2.246, "MP2": 1.911, "CCSD(T)": 2.3, "ZBL": 2.665, "Kr–C": 2.364, "Molière": 2.377}, "formulas'_errors_in_%_of_r²SCAN's_distance": {"ZBL": 41.2, "Kr–C": 25.2, "Molière": 25.9}, "of_the_methods_but_Hartree–Fock": {"spread_in_%_of_r²SCAN's_distance": 31.6, "against_ZBL": "all stop the atoms closer together"}}, {"energy_eV": 3, "distance_Å": {"r²SCAN": 1.695, "LDA": 1.606, "PBE0": 1.779, "ωB97M-V": 1.856, "Hartree–Fock": 2.283, "MP2": 1.651, "CCSD(T)": 1.863, "ZBL": 2.223, "Kr–C": 2.044, "Molière": 2.077}, "formulas'_errors_in_%_of_r²SCAN's_distance": {"ZBL": 31.1, "Kr–C": 20.6, "Molière": 22.5}, "of_the_methods_but_Hartree–Fock": {"spread_in_%_of_r²SCAN's_distance": 15.2, "against_ZBL": "all stop the atoms closer together"}}, {"energy_eV": 10, "distance_Å": {"r²SCAN": 1.478, "LDA": 1.428, "PBE0": 1.499, "ωB97M-V": 1.516, "Hartree–Fock": 1.705, "MP2": 1.392, "CCSD(T)": 1.517, "ZBL": 1.785, "Kr–C": 1.703, "Molière": 1.755}, "formulas'_errors_in_%_of_r²SCAN's_distance": {"ZBL": 20.8, "Kr–C": 15.2, "Molière": 18.8}, "of_the_methods_but_Hartree–Fock": {"spread_in_%_of_r²SCAN's_distance": 8.5, "against_ZBL": "all stop the atoms closer together"}}, {"energy_eV": 30, "distance_Å": {"r²SCAN": 1.255, "LDA": 1.235, "PBE0": 1.262, "ωB97M-V": 1.267, "Hartree–Fock": 1.334, "MP2": 1.228, "CCSD(T)": 1.267, "ZBL": 1.435, "Kr–C": 1.402, "Molière": 1.469}, "formulas'_errors_in_%_of_r²SCAN's_distance": {"ZBL": 14.4, "Kr–C": 11.7, "Molière": 17.1}, "of_the_methods_but_Hartree–Fock": {"spread_in_%_of_r²SCAN's_distance": 3.1, "against_ZBL": "all stop the atoms closer together"}}, {"energy_eV": 100, "distance_Å": {"r²SCAN": 1.008, "LDA": 1.001, "PBE0": 1.009, "ωB97M-V": 1.011, "Hartree–Fock": 1.028, "MP2": 1.003, "CCSD(T)": 1.011, "ZBL": 1.101, "Kr–C": 1.091, "Molière": 1.167}, "formulas'_errors_in_%_of_r²SCAN's_distance": {"ZBL": 9.3, "Kr–C": 8.2, "Molière": 15.8}, "of_the_methods_but_Hartree–Fock": {"spread_in_%_of_r²SCAN's_distance": 1.0, "against_ZBL": "all stop the atoms closer together"}}, {"energy_eV": 300, "distance_Å": {"r²SCAN": 0.8, "LDA": 0.797, "PBE0": 0.8, "ωB97M-V": 0.801, "Hartree–Fock": 0.806, "MP2": 0.799, "CCSD(T)": 0.801, "ZBL": 0.837, "Kr–C": 0.833, "Molière": 0.904}, "formulas'_errors_in_%_of_r²SCAN's_distance": {"ZBL": 4.6, "Kr–C": 4.1, "Molière": 13.0}, "of_the_methods_but_Hartree–Fock": {"spread_in_%_of_r²SCAN's_distance": 0.5, "against_ZBL": "all stop the atoms closer together"}}, {"energy_eV": 1000, "distance_Å": {"r²SCAN": 0.582, "LDA": 0.581, "PBE0": 0.582, "ωB97M-V": 0.583, "Hartree–Fock": 0.584, "MP2": 0.582, "CCSD(T)": 0.583, "ZBL": 0.59, "Kr–C": 0.589, "Molière": 0.639}, "formulas'_errors_in_%_of_r²SCAN's_distance": {"ZBL": 1.4, "Kr–C": 1.2, "Molière": 9.8}, "of_the_methods_but_Hartree–Fock": {"spread_in_%_of_r²SCAN's_distance": 0.3, "against_ZBL": "all stop the atoms closer together"}}, {"energy_eV": 3000, "distance_Å": {"r²SCAN": 0.4033, "LDA": 0.4028, "PBE0": 0.4032, "ωB97M-V": 0.4034, "Hartree–Fock": 0.4035, "MP2": 0.4034, "CCSD(T)": 0.4034, "ZBL": 0.4076, "Kr–C": 0.4077, "Molière": 0.4285}, "formulas'_errors_in_%_of_r²SCAN's_distance": {"ZBL": 1.1, "Kr–C": 1.1, "Molière": 6.3}, "of_the_methods_but_Hartree–Fock": {"spread_in_%_of_r²SCAN's_distance": 0.2, "against_ZBL": "all stop the atoms closer together"}}]}, "momentum_transfer_cross_section": {"about": "The classical scattering integral of 1 − cos θ over the impact area, at that energy in the centre-of-mass frame, by our own quadrature. A calculated curve counts only where it's positive, so the pair's attraction is left out. The nuclear stopping is the energy that the moving atom loses to one at rest, integrated over the impact area, and so is that area times half its loss in a head-on collision. It's for the elements' mean masses, and leaves out electronic stopping.", "values": [{"energy_eV": 100, "area_Å²": {"r²SCAN": 3.66, "LDA": 3.61, "PBE0": 3.66, "MP2": 3.59, "ZBL": 4.47, "Kr–C": 4.37, "Molière": 4.93}, "formulas'_errors_in_%_of_r²SCAN's_area": {"ZBL": 22.2, "Kr–C": 19.4, "Molière": 34.7}, "nuclear_stopping": {"Fe on Sr": {"energy_in_the_laboratory_eV": 164, "eV_Å²": {"r²SCAN": 285.0, "ZBL": 348.0}}, "Sr on Fe": {"energy_in_the_laboratory_eV": 257, "eV_Å²": {"r²SCAN": 447.0, "ZBL": 547.0}}}}, {"energy_eV": 300, "area_Å²": {"r²SCAN": 2.35, "LDA": 2.34, "PBE0": 2.35, "MP2": 2.35, "ZBL": 2.66, "Kr–C": 2.63, "Molière": 3.07}, "formulas'_errors_in_%_of_r²SCAN's_area": {"ZBL": 13.1, "Kr–C": 12.0, "Molière": 30.8}, "nuclear_stopping": {"Fe on Sr": {"energy_in_the_laboratory_eV": 491, "eV_Å²": {"r²SCAN": 549.0, "ZBL": 621.0}}, "Sr on Fe": {"energy_in_the_laboratory_eV": 771, "eV_Å²": {"r²SCAN": 861.0, "ZBL": 974.0}}}}, {"energy_eV": 1000, "area_Å²": {"r²SCAN": 1.33, "LDA": 1.32, "PBE0": 1.33, "MP2": 1.33, "ZBL": 1.38, "Kr–C": 1.37, "Molière": 1.63}, "formulas'_errors_in_%_of_r²SCAN's_area": {"ZBL": 3.8, "Kr–C": 3.3, "Molière": 22.6}, "nuclear_stopping": {"Fe on Sr": {"energy_in_the_laboratory_eV": 1637, "eV_Å²": {"r²SCAN": 1030.0, "ZBL": 1070.0}}, "Sr on Fe": {"energy_in_the_laboratory_eV": 2569, "eV_Å²": {"r²SCAN": 1620.0, "ZBL": 1680.0}}}}, {"energy_eV": 3000, "area_Å²": {"r²SCAN": 0.676, "LDA": 0.674, "PBE0": 0.676, "MP2": 0.677, "ZBL": 0.688, "Kr–C": 0.688, "Molière": 0.789}, "formulas'_errors_in_%_of_r²SCAN's_area": {"ZBL": 1.8, "Kr–C": 1.8, "Molière": 16.7}, "nuclear_stopping": {"Fe on Sr": {"energy_in_the_laboratory_eV": 4912, "eV_Å²": {"r²SCAN": 1580.0, "ZBL": 1610.0}}, "Sr on Fe": {"energy_in_the_laboratory_eV": 7707, "eV_Å²": {"r²SCAN": 2480.0, "ZBL": 2520.0}}}}]}, "electronic_states": {"about": "In r²SCAN. The screening is the energy as a share of the bare nuclei's repulsion. The spin is the excess of electrons with one spin over those with the other, or 2S. Where S² is well over S(S + 1), the determinant mixes several spin states, and its spin needn't be the true ground state's. Other methods' spins are given where their lowest configuration's differs. A dipole is positive if the second atom's end is. The next configuration's energy is over the lowest's, and is given only where one that was run lies within 1 eV. It has to differ in its numbers of σ, π, δ or φ electrons, or of doubly filled orbitals.", "values": [{"distance_Å": 0.25, "screening": 0.178, "electrons": "26 σ, 26 π, 12 δ", "spin": 2, "S²": 2.01, "highest_filled_level_eV": -3.92, "dipole_D": 4.72, "starts_tried": 11}, {"distance_Å": 0.3, "screening": 0.142, "electrons": "27 σ, 25 π, 12 δ", "spin": 2, "S²": 2.01, "highest_filled_level_eV": -3.99, "dipole_D": 3.02, "next_configuration_eV": 0.99, "starts_tried": 17}, {"distance_Å": 0.35, "screening": 0.11, "electrons": "28 σ, 24 π, 12 δ", "spin": 0, "S²": 0.0, "highest_filled_level_eV": -4.84, "dipole_D": 1.71, "spin_in_other_methods": {"Hartree–Fock": 4}, "next_configuration_eV": 0.48, "starts_tried": 25}, {"distance_Å": 0.4, "screening": 0.0863, "electrons": "27 σ, 26 π, 11 δ", "spin": 4, "S²": 6.01, "highest_filled_level_eV": -4.91, "dipole_D": 3.02, "starts_tried": 27}, {"distance_Å": 0.45, "screening": 0.0696, "electrons": "27 σ, 27 π, 10 δ", "spin": 4, "S²": 6.0, "highest_filled_level_eV": -4.72, "dipole_D": 2.57, "spin_in_other_methods": {"LDA": 2, "MP2": 2}, "next_configuration_eV": 0.34, "starts_tried": 30}, {"distance_Å": 0.5, "screening": 0.0567, "electrons": "27 σ, 28 π, 9 δ", "spin": 2, "S²": 2.01, "highest_filled_level_eV": -3.08, "dipole_D": 0.3, "spin_in_other_methods": {"LDA": 0, "ωB97M-V": 0, "Hartree–Fock": 0, "MP2": 0, "CCSD(T)": 0}, "next_configuration_eV": 0.31, "starts_tried": 18}, {"distance_Å": 0.6, "screening": 0.0382, "electrons": "28 σ, 28 π, 8 δ", "spin": 0, "S²": 0.23, "highest_filled_level_eV": -3.12, "dipole_D": -1.12, "next_configuration_eV": 0.55, "starts_tried": 14}, {"distance_Å": 0.7, "screening": 0.026, "electrons": "28 σ, 28 π, 8 δ", "spin": 0, "S²": 0.74, "highest_filled_level_eV": -2.81, "dipole_D": -1.37, "spin_in_other_methods": {"PBE0": 2, "ωB97M-V": 2, "MP2": 2}, "next_configuration_eV": 0.04, "starts_tried": 13}, {"distance_Å": 0.8, "screening": 0.0169, "electrons": "28 σ, 28 π, 8 δ", "spin": 0, "S²": 0.0, "highest_filled_level_eV": -2.98, "dipole_D": 1.77, "spin_in_other_methods": {"Hartree–Fock": 2}, "starts_tried": 8}, {"distance_Å": 0.9, "screening": 0.011, "electrons": "28 σ, 28 π, 8 δ", "spin": 0, "S²": 0.0, "highest_filled_level_eV": -4.69, "dipole_D": 0.33, "starts_tried": 5}, {"distance_Å": 1.0, "screening": 0.0073, "electrons": "28 σ, 28 π, 8 δ", "spin": 0, "S²": 0.0, "highest_filled_level_eV": -5.76, "dipole_D": -0.35, "starts_tried": 5}, {"distance_Å": 1.1, "screening": 0.00491, "electrons": "28 σ, 28 π, 8 δ", "spin": 0, "S²": 0.0, "highest_filled_level_eV": -4.71, "dipole_D": -0.39, "starts_tried": 8}, {"distance_Å": 1.2, "screening": 0.0033, "electrons": "28 σ, 28 π, 8 δ", "spin": 0, "S²": 0.0, "highest_filled_level_eV": -3.67, "dipole_D": -0.17, "spin_in_other_methods": {"Hartree–Fock": 2}, "starts_tried": 11}, {"distance_Å": 1.3, "screening": 0.0022, "electrons": "28 σ, 28 π, 8 δ", "spin": 0, "S²": 0.0, "highest_filled_level_eV": -2.92, "dipole_D": 0.22, "spin_in_other_methods": {"Hartree–Fock": 2}, "starts_tried": 15}, {"distance_Å": 1.4, "screening": 0.00145, "electrons": "28 σ, 28 π, 8 δ", "spin": 0, "S²": 0.0, "highest_filled_level_eV": -2.38, "dipole_D": 0.73, "spin_in_other_methods": {"Hartree–Fock": 2}, "next_configuration_eV": 0.43, "starts_tried": 15}, {"distance_Å": 1.5, "screening": 0.000939, "electrons": "29 σ, 28 π, 7 δ", "spin": 2, "S²": 2.02, "highest_filled_level_eV": -2.87, "dipole_D": 4.57, "spin_in_other_methods": {"LDA": 0}, "next_configuration_eV": 0.16, "starts_tried": 17}, {"distance_Å": 1.6, "screening": 0.000577, "electrons": "29 σ, 28 π, 7 δ", "spin": 2, "S²": 2.03, "highest_filled_level_eV": -3.0, "dipole_D": 4.69, "spin_in_other_methods": {"Hartree–Fock": 4, "MP2": 0}, "next_configuration_eV": 0.71, "starts_tried": 17}, {"distance_Å": 1.8, "screening": 0.00021, "electrons": "29 σ, 28 π, 7 δ", "spin": 2, "S²": 2.1, "highest_filled_level_eV": -3.04, "dipole_D": 5.03, "spin_in_other_methods": {"Hartree–Fock": 4, "MP2": 0}, "starts_tried": 20}, {"distance_Å": 2.0, "screening": 6.89e-05, "electrons": "29 σ, 28 π, 7 δ", "spin": 2, "S²": 2.26, "highest_filled_level_eV": -2.62, "dipole_D": 5.02, "spin_in_other_methods": {"Hartree–Fock": 4, "MP2": 0}, "next_configuration_eV": 0.52, "starts_tried": 19}, {"distance_Å": 2.2, "screening": 6.43e-06, "electrons": "29 σ, 28 π, 7 δ", "spin": 2, "S²": 2.53, "highest_filled_level_eV": -2.18, "dipole_D": 4.84, "spin_in_other_methods": {"PBE0": 4, "ωB97M-V": 4, "Hartree–Fock": 4, "MP2": 0, "CCSD(T)": 4}, "next_configuration_eV": 0.07, "starts_tried": 22}, {"distance_Å": 2.4, "screening": -9.65e-05, "electrons": "30 σ, 28 π, 6 δ", "spin": 4, "S²": 6.2, "highest_filled_level_eV": -3.12, "dipole_D": 0.93, "next_configuration_eV": 0.28, "starts_tried": 22}]}, "convergence_with_the_basis": [{"distance_Å": 0.4, "r²SCAN_eV": {"double_zeta": 3106.6, "triple_zeta": 3068.9, "quadruple_zeta": 3066.7}, "triple_over_quadruple_in_%": 0.1}, {"distance_Å": 0.8, "r²SCAN_eV": {"double_zeta": 302.9, "triple_zeta": 300.2, "quadruple_zeta": 299.7}, "triple_over_quadruple_in_%": 0.2}, {"distance_Å": 1.3, "r²SCAN_eV": {"double_zeta": 24.51, "triple_zeta": 24.06, "quadruple_zeta": 23.9}, "triple_over_quadruple_in_%": 0.7}, {"distance_Å": 1.6, "r²SCAN_eV": {"double_zeta": 5.24, "triple_zeta": 5.132, "quadruple_zeta": 5.064}, "triple_over_quadruple_in_%": 1.3}], "against_VASP": {"about": "How close VASP's PAW files can come. These are other runs than those above: r²SCAN without spin and with Fermi smearing of 0.3 eV, for the pair and its atoms, so that both codes treat spin and occupations alike. The values are free energies. VASP had its PBE-made files, a cubic box of 11 Å and the stated cutoff. Its error is against PySCF with all electrons, and includes those of its frozen cores, its overlapping spheres, its cutoff and its box, and that of PySCF's basis. The box's reached 3.5% in tests with Cs, at 3 eV. VASP's error is given as a percentage only where the all-electron repulsion is over 3 eV. A null is a run that didn't converge or finish, as VASP's may not where its spheres overlap far.", "values": [{"distance_Å": 0.9, "all_electrons_eV": 171.1, "VASP_eV": {"Fe and Sr_sv at 400 eV": 165.2, "Fe_pv and Sr_sv at 400 eV": 241.8, "Fe_sv_GW and Sr_sv_GW at 900 eV": 227.3}, "error_in_%": {"Fe and Sr_sv at 400 eV": -3.4, "Fe_pv and Sr_sv at 400 eV": 41.3, "Fe_sv_GW and Sr_sv_GW at 900 eV": 32.9}}, {"distance_Å": 1.0, "all_electrons_eV": 101.1, "VASP_eV": {"Fe and Sr_sv at 400 eV": 102.9, "Fe_pv and Sr_sv at 400 eV": 154.7, "Fe_sv_GW and Sr_sv_GW at 900 eV": 139.3}, "error_in_%": {"Fe and Sr_sv at 400 eV": 1.8, "Fe_pv and Sr_sv at 400 eV": 53.0, "Fe_sv_GW and Sr_sv_GW at 900 eV": 37.8}}, {"distance_Å": 1.1, "all_electrons_eV": 60.67, "VASP_eV": {"Fe and Sr_sv at 400 eV": 65.07, "Fe_pv and Sr_sv at 400 eV": 98.43, "Fe_sv_GW and Sr_sv_GW at 900 eV": 82.41}, "error_in_%": {"Fe and Sr_sv at 400 eV": 7.3, "Fe_pv and Sr_sv at 400 eV": 62.2, "Fe_sv_GW and Sr_sv_GW at 900 eV": 35.8}}, {"distance_Å": 1.2, "all_electrons_eV": 36.29, "VASP_eV": {"Fe and Sr_sv at 400 eV": 41.69, "Fe_pv and Sr_sv at 400 eV": 60.16, "Fe_sv_GW and Sr_sv_GW at 900 eV": 46.77}, "error_in_%": {"Fe and Sr_sv at 400 eV": 14.9, "Fe_pv and Sr_sv at 400 eV": 65.8, "Fe_sv_GW and Sr_sv_GW at 900 eV": 28.9}}, {"distance_Å": 1.3, "all_electrons_eV": 21.16, "VASP_eV": {"Fe and Sr_sv at 400 eV": 25.92, "Fe_pv and Sr_sv at 400 eV": 34.64, "Fe_sv_GW and Sr_sv_GW at 900 eV": 25.26}, "error_in_%": {"Fe and Sr_sv at 400 eV": 22.5, "Fe_pv and Sr_sv at 400 eV": 63.7, "Fe_sv_GW and Sr_sv_GW at 900 eV": 19.4}}, {"distance_Å": 1.4, "all_electrons_eV": 11.71, "VASP_eV": {"Fe and Sr_sv at 400 eV": 15.15, "Fe_pv and Sr_sv at 400 eV": 18.66, "Fe_sv_GW and Sr_sv_GW at 900 eV": 12.87}, "error_in_%": {"Fe and Sr_sv at 400 eV": 29.4, "Fe_pv and Sr_sv at 400 eV": 59.3, "Fe_sv_GW and Sr_sv_GW at 900 eV": 9.9}}, {"distance_Å": 1.5, "all_electrons_eV": 5.899, "VASP_eV": {"Fe and Sr_sv at 400 eV": 8.16, "Fe_pv and Sr_sv at 400 eV": 9.282, "Fe_sv_GW and Sr_sv_GW at 900 eV": 6.03}, "error_in_%": {"Fe and Sr_sv at 400 eV": 38.3, "Fe_pv and Sr_sv at 400 eV": 57.4, "Fe_sv_GW and Sr_sv_GW at 900 eV": 2.2}}, {"distance_Å": 1.6, "all_electrons_eV": 2.434, "VASP_eV": {"Fe and Sr_sv at 400 eV": 3.849, "Fe_pv and Sr_sv at 400 eV": 4.075, "Fe_sv_GW and Sr_sv_GW at 900 eV": 2.347}}, {"distance_Å": 1.8, "all_electrons_eV": -0.644, "VASP_eV": {"Fe and Sr_sv at 400 eV": -0.119, "Fe_pv and Sr_sv at 400 eV": -0.156, "Fe_sv_GW and Sr_sv_GW at 900 eV": -0.681}}, {"distance_Å": 2.0, "all_electrons_eV": -1.534, "VASP_eV": {"Fe and Sr_sv at 400 eV": -1.343, "Fe_pv and Sr_sv at 400 eV": -1.349, "Fe_sv_GW and Sr_sv_GW at 900 eV": -1.541}}, {"distance_Å": 2.2, "all_electrons_eV": -1.819, "VASP_eV": {"Fe and Sr_sv at 400 eV": -1.761, "Fe_pv and Sr_sv at 400 eV": -1.756, "Fe_sv_GW and Sr_sv_GW at 900 eV": -1.828}}]}, "notes_on_the_results": {"doubts": ["At 0.6, 0.7, 1.6, 1.8, 2 Å a coupled-cluster amplitude is over 0.25, so one determinant describes the pair poorly, and MP2 and CCSD(T) are less sure there.", "At 1.2, 1.3, 1.4, 1.5, 1.6, 1.8 Å MP2 is over 1.5 eV and over 10% from CCSD(T), so its second order isn't enough there."]}, "run_times": ["a free atom's levels in PySCF, in r²SCAN and then Hartree–Fock, to choose its frozen core, 2 runs (1 atoms): 3 to 9 s each on 16 vCPUs (AMD EPYC).", "all-electron runs of a free atom in PySCF: a search of its configurations in r²SCAN, and then LDA, PBE0, ωB97M-V, Hartree–Fock, MP2 and CCSD(T), 2 runs (1 atoms): 43 to 110 s each on 16 vCPUs (AMD EPYC, Intel Xeon).", "all-electron runs of the pair at each distance in PySCF: a search of its configurations in r²SCAN, and then LDA, PBE0, ωB97M-V, Hartree–Fock, MP2 and CCSD(T) (2 atoms): 8,511 s on 32 vCPUs (Intel Xeon).", "a search of the pair's configurations, in all-electron Hartree–Fock in PySCF (2 atoms): 5,375 s on 16 vCPUs (AMD EPYC).", "all-electron runs of a free atom in PySCF, from each high-spin filling of its s and d orbitals: r²SCAN, LDA, PBE0, ωB97M-V, Hartree–Fock, MP2 and CCSD(T) (1 atoms): 98 s on 16 vCPUs (AMD EPYC).", "all-electron r²SCAN single points without spin in PySCF, of the pair and its atoms (2 atoms): 257 s on 16 vCPUs (Intel Xeon)."]}